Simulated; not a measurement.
{"formula": "Ba3RhO6", "space_group": "C2/m", "property": "magnetic ordering temperature, exchange couplings and magnons", "method": {"name": "r²SCAN fit to collinear orders' energies, with a classical Monte Carlo", "program": "The DFT code and UppASD 6.0.2", "known_error": "On insulators in our tests, it came within a quarter of the measured ordering temperature for 8 of 17, and was mostly too high."}, "notes": ["These values belong to the calculated collinear order, which may well not be the real one, and another order would have others.", "The couplings are from the energies of collinear orders, with the relaxed crystal held. 18 runs were made, in cells of up to 40 atoms. The k-meshes have 32 to 75 points.", "The model leaves out anisotropy, which can hold a collinear order against a small gain.", "The Curie–Weiss temperature is much rougher than an ordering temperature, and can have the wrong sign where couplings compete.", "A coupling's neighbours are the number of such pairs that an atom of its first site has, on average.", "With the same couplings, quantum spins S would have mean-field and Curie–Weiss temperatures (S + 1)/S times as large as these classical ones.", "The remaining notes are on the crystal's structure and ground state.", "r²SCAN can choose the wrong magnetic order, or give one to a crystal that really has none."], "caution": "Some of these results are doubtful; see the notes after them.", "structure": {"cell": {"a": 10.429, "b": 6.042, "c": 6.323, "beta": 123.17}, "sites": [["Ba", "2a", 0, 0, 0], ["Ba", "4i", 0.2403, 0, 0.725], ["Rh", "2d", 0, 0.5, 0.5], ["O", "4i", 0.2931, 0, 0.2062], ["O", "8j", 0.0545, 0.2745, 0.3455]], "relaxed_in": "r²SCAN", "starting_structure": "a calculated one from the Alexandria database"}, "values": {"neel_temperature_K": null, "mean_field_temperature_K": null, "curie_weiss_temperature_K": -103, "model_keeps_the_order": false, "magnon_bandwidth_meV": null, "mean_spins_with_what_they_induce_μB": {"Rh": 3.0}, "chief_couplings": [{"pair": "Rh–Rh", "distance_Å": 6.03, "neighbours": 4, "spins": "half opposed", "J_meV": -2.93}, {"pair": "Rh–Rh", "distance_Å": 6.04, "neighbours": 2, "spins": "opposed", "J_meV": -3.8}, {"pair": "Rh–Rh", "distance_Å": 6.32, "neighbours": 2, "spins": "opposed", "J_meV": -0.8}, {"pair": "Rh–Rh", "distance_Å": 6.34, "neighbours": 4, "spins": "half opposed", "J_meV": -1.47}, {"pair": "Rh–Rh", "distance_Å": 8.75, "neighbours": 2, "spins": "parallel", "J_meV": 0.12}]}, "ground_state": {"method": "r²SCAN", "program": "dft", "energy_above_hull_meV_per_atom": 43, "magnetic_order": "antiferromagnetic"}, "notes_on_the_results": {"notes": ["They are fitted to E = −Σ J e·e over pairs of unit vectors, so a positive J favours parallel spins. There are 6 couplings, out to 8.8 Å, which take in those of longer bonds. Of the couplings, 1 is too small to tell from none, and taken as none. The fit misses the energies by 0.13 meV per spin, where those energies span 18 meV per spin.", "All of one atom's couplings add up to: Rh +9.44 meV. In such a sum each counts as positive where it favours this order. In the model, parallel spins lie 18 meV per spin above this order, with the structure held.", "Cooled in UppASD, the model ends in a spiral or canted state, 0.95 meV per spin below this order. That gain is 16.7% of the cooled state's energy. In that state the Rh–Rh pairs at 6.03 Å that are parallel in this order have a mean cosine of −0.60, and the Rh–Rh pairs at 6.04 Å that are opposed in this order have a mean cosine of −0.29.", "In a classical Monte Carlo (UppASD) the cooled state orders at 20 K, against 44 K in mean field. Since that state isn't the collinear order that was calculated, neither of its temperatures is given as a value.", "The remaining notes are on the crystal's structure and ground state.", "Without a U, the gap in r²SCAN of a compound with moments on an open d shell can be several times too narrow.", "The ground state leaves out spin–orbit coupling, which is strong on Rh, and can change or remove the moments, and with them the order and any gap."]}, "run_times": {"this_property": ["r²SCAN single point, 18 runs (spin-polarised): from 7 s (20 atoms, 64 k-points) to 31 s (40 atoms, 36 k-points) on 16 vCPUs (AMD EPYC), summing to 4.9 min.", "UppASD, classical Heisenberg Monte Carlo temperature scan with the model's ground state (2 spins and 14 couplings per cell, supercells of some thousands of spins): 47 s on 16 vCPUs (Intel Xeon).", "Together these used 91 vCPU-minutes."]}}